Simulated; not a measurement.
{"subject": "Diffusion of one Ta adatom on Mo(100)", "series": ["Adatoms on Mo(100), in which the adatom changes", "Ta adatoms on metals' bcc (100) faces, in which the substrate's metal changes"], "substrate": "The cell has Mo₉₆ and one adatom, in 12.52 × 12.52 Å at 90°, and is 23.3 Å high. It was cut from the bcc crystal (a = 3.130 Å in PBEsol), and its lowest 32 atoms are held. The clean slab was relaxed in each semilocal method, also from one random shake, which found nothing lower by over 0.02 eV. No other reconstruction was tried, whatever the real face does.", "method": {"PBEsol": "Plane-wave PAW in the DFT code, with a cutoff of 420 eV (the middle of a smooth one), 3 × 3 k-points centred on Γ, Gaussian smearing of 0.15 eV extrapolated to zero, and a dipole correction. Sites and saddles were run without spin, unless a test of each found a lower magnetic state. Each site and saddle is converged to 0.03 eV/Å on DFT's own forces, and each saddle's DFT curvature along its path is negative or nearly zero, unless a doubt says otherwise. Forces had an SCF tolerance of 1e-6 eV an atom, which is looser than the default. Each energy had the default, and the program's search for lower electronic states. In a magnetic slab that search keeps the order of the slab's moments.", "r²SCAN+rVV10": "Converged in the same way at its own lattice constant (+0.4%), with a cutoff of 450 eV. Its points began at PBEsol's, and it had no search of its own for other sites or paths.", "RPBE": "Converged in the same way at its own lattice constant (+1.4%), with a cutoff of 420 eV. Its points began at PBEsol's, and it had no search of its own for other sites or paths.", "search": "The learned potential PET-MAD-S v1.6.0 and then PET-OMAD-S v1.0.0, corrected to this case's 72 PBEsol points, proposed the structures. From 9 unlike places it found 2 sites and traced 7 paths between sites, and 6 exchanges with one surface atom, of which DFT followed the lowest if it came within about 0.6 eV of the hops. Every energy here is DFT's, but which sites a saddle joins, and the stability of each point in other directions, rest on that corrected potential.", "left_out": "The energies have no zero-point or thermal part, and no spin–orbit coupling. The cell is neutral, and the surface has no defects but those named."}, "known_errors": ["Against 87 measured barriers on flat faces, mostly of metals, r²SCAN+rVV10's median error is 26% (0.08 eV), more often too high than too low, which misses our mark of 20%. Between cases that share an adatom or a substrate and differ by over 0.1 eV, it has the right order in 169 of 186 pairs, with a mean error of 47% of the mean difference. The measurements have errors too, and those of different laboratories sometimes differ severalfold. On the 67 that all three have, the median errors are 25% in r²SCAN+rVV10, 26% in PBEsol and 19% in RPBE.", "Against 26 measured adsorption energies of metal atoms, nearly all on metals, r²SCAN+rVV10's median error is 26% (0.53 eV; always guessing the measured median gives 15%), and it binds too strongly in 21. That misses our mark of 10%.", "A harder search from other starts, begun on another potential, was made for 24 random cases of this sort. It changed none of 31 barriers by over 0.03 eV, and 2 more had a value in only one of the searches. Rearranged structures are only met by chance, and it met one over 0.1 eV below the usual search's lowest in 1 of those cases. In one its lowest site was 1.6 eV (20%) higher.", "In 15 random cases on flat metals, two more layers with a finer k-mesh and more vacuum changed barriers by a mean of 0.01 eV (2% of their mean size) and at most 0.03 eV, and adsorption energies by a mean of 0.04 eV (1% or less of their mean size) and at most 0.14 eV. In 1 case the larger cell gave no barrier. In one more the two cells' lowest sites were unlike structures, 2.8 eV apart.", "In 11 random cases on flat metals, a wider cell changed barriers by a mean of 0.01 eV (3% of their mean size) and at most 0.07 eV, and adsorption energies by a mean of 0.04 eV (1% of their mean size) and at most 0.11 eV. In one more the two cells' lowest sites were unlike structures, 1.1 eV apart."], "meanings": "An adsorption energy is from the clean slab and the free atom, and is negative where the atom binds. A barrier for hopping is the highest saddle on the lowest route that was found from the adatom's lowest site to a copy of it, less that site's energy. A structure counts as rearranged, and not as a site, if an atom of the slab has left its place, or if the adatom lies over 2 Å below where it would touch the slab from above (by covalent radii). In an exchange the adatom takes a surface atom's place, and that atom becomes the adatom. Its barrier also counts from the lowest site.", "doubts": ["Some of these results are doubtful; see the notes after them."], "energies_eV": {"barrier for hopping, in the easiest direction": {"PBEsol": 1.308, "r²SCAN+rVV10": 1.202, "RPBE": 1.303}, "barrier for exchange with a surface atom": {"PBEsol": 1.534, "r²SCAN+rVV10": 1.52, "RPBE": 1.537}, "adsorption energy": {"PBEsol": -8.918, "r²SCAN+rVV10": -7.972, "RPBE": -7.374}}, "agreement_between_methods": ["The barrier for hopping spans 0.106 eV among these 3 methods, or 8% of their mean size.", "The adsorption energy spans 1.544 eV among these 3 methods, or 19% of their mean size.", "Of the easiest hop and exchange, the easiest hop is lower in PBEsol, r²SCAN+rVV10 and RPBE.", "They agree on the sign of each energy that more than one of them gives."], "rates_per_second": {"about": "At 25, 100, 250 and 400 °C, for crossing one copy of that saddle from the site that its barrier counts from, by transition-state theory with no tunnelling or recrossing. Every method takes PBEsol's prefactors, which treat the adatom alone, on a held slab, as a quantum harmonic oscillator. The prefactors haven't been checked against measurements, and an error of 0.1 eV in a barrier changes a rate 49-fold at 25 °C and 5.6-fold at 400 °C.", "hopping, in the easiest direction": {"prefactor": "2.8e12, 2.8e12, 2.8e12, 2.8e12 (from vibrations of 3.0, 3.0 and 4.7 THz at the site, and 3.5 and 4.3 THz across the saddle)", "PBEsol": "2.2e-10, 6.1e-6, 7.0e-1, 4.5e2", "r²SCAN+rVV10": "1.4e-8, 1.6e-4, 7.4e0, 2.8e3", "RPBE": "2.7e-10, 7.1e-6, 7.8e-1, 4.9e2", "fastest_over_slowest": "62, 27, 10, 6.2"}, "exchange with a surface atom": {"prefactor": "2.8e12, 2.8e12, 2.8e12, 2.8e12 (assumed to be that for hopping in the easiest direction, so these rates may be tenfold off or more)", "PBEsol": "3.3e-14, 5.4e-9, 4.7e-3, 9.1e0", "r²SCAN+rVV10": "5.7e-14, 8.3e-9, 6.4e-3, 1.2e1", "RPBE": "2.9e-14, 4.9e-9, 4.4e-3, 8.7e0", "fastest_over_slowest": "1.9, 1.7, 1.5, 1.3"}}, "routes_in_PBEsol": {"barrier for hopping, in the easiest direction": "Routes of this height span the whole plane. On the corrected potential one of them has 4 moves, of 0.0, 3.1, 3.1 and 0.0 Å, and advances by (-3.1, 3.1) Å. A move of under 0.3 Å is the surface's own rearrangement, such as a dimer's flip.", "barrier for exchange with a surface atom": "On the corrected potential the Mo atom that is pushed out ends 4.5 Å from where the adatom was."}, "sites_and_saddles_in_PBEsol": {"lowest site": {"place": "0.2 Å from a fourfold hollow", "nearest_neighbours_A": "1 Mo at 2.57, 3 Mo at 2.58, 1 Mo at 2.93", "height_over_the_clean_slab's_outermost_atom_A": 1.46, "most_displaced_atom_of_the_slab": "Mo, by 0.28 Å", "adatom's_Bader_charge_e": 0.08, "adatom's_Hirshfeld_moment_muB": 0.0, "change_in_the_work_function_eV": -0.25, "atoms_around_the_adatom_A": "Ta 0.00 0.00 0.00; Mo 1.51 1.51 -1.43; Mo -1.52 -1.52 -1.43; Mo 1.52 -1.52 -1.42; Mo -1.52 1.52 -1.42; Mo 0.00 0.00 -2.93"}, "saddle of the hop": {"energy_over_the_lowest_site_eV": 1.308, "place": "a bridge", "nearest_neighbours_A": "1 Mo at 2.35, 1 Mo at 2.36", "height_over_the_clean_slab's_outermost_atom_A": 1.06, "most_displaced_atom_of_the_slab": "Mo, by 0.52 Å", "adatom's_Bader_charge_e": 0.2, "adatom's_Hirshfeld_moment_muB": 0.0, "change_in_the_work_function_eV": -0.03, "adatom's_rough_share_of_the_motion_along_the_path": 0.71, "atoms_around_the_adatom_A": "Ta 0.00 0.00 0.00; Mo 0.00 2.18 -0.89; Mo 0.00 -2.18 -0.89; Mo -1.53 0.00 -2.41; Mo 1.53 0.00 -2.41; Mo -2.94 1.51 -1.05; Mo 2.94 -1.52 -1.05; Mo -2.94 -1.52 -1.05; Mo 2.95 1.52 -1.05"}, "saddle of the exchange": {"energy_over_the_lowest_site_eV": 1.534, "nearest_neighbours_A": "1 Mo at 2.46, 1 Mo at 2.60, 1 Mo at 2.69, 1 Mo at 2.71", "height_over_the_clean_slab's_outermost_atom_A": 0.67, "most_displaced_atom_of_the_slab": "Mo, by 1.22 Å, with its neighbours 1 Mo at 2.34, 1 Ta at 2.60, 1 Mo at 2.63, 1 Mo at 2.65 Å", "adatom's_Bader_charge_e": 0.23, "adatom's_Hirshfeld_moment_muB": 0.0, "change_in_the_work_function_eV": 0.1, "adatom's_rough_share_of_the_motion_along_the_path": 0.39, "atoms_around_the_adatom_A": "Ta 0.00 0.00 0.00; Mo -0.72 -0.73 -2.24; Mo 1.84 1.83 -0.12; Mo -2.40 1.07 -0.60; Mo 1.09 -2.40 -0.60; Mo -2.09 -2.08 -0.67; Mo -0.55 2.39 -1.97; Mo 2.41 -0.58 -1.98; Mo 0.93 0.92 -3.68"}, "end of the exchange": {"nearest_neighbours_A": "1 Mo at 2.64, 1 Mo at 2.72, 1 Mo at 2.75, 1 Mo at 2.76, 1 Mo at 2.78, 1 Mo at 2.98, 1 Mo at 3.00, 1 Mo at 3.04, 1 Mo at 3.16", "height_over_the_clean_slab's_outermost_atom_A": 0.17, "most_displaced_atom_of_the_slab": "Mo, by 2.57 Å, with its neighbours 1 Mo at 2.46, 1 Mo at 2.50, 1 Mo at 2.51, 1 Ta at 2.64, 1 Mo at 2.93 Å", "place": "in the place of the atom that it pushed out", "adatom's_Bader_charge_e": 0.48, "adatom's_Hirshfeld_moment_muB": 0.0, "change_in_the_work_function_eV": -0.19, "atoms_around_the_adatom_A": "Ta 0.00 0.00 0.00; Mo 1.62 1.65 1.27; Mo 1.54 -1.57 -1.59; Mo 1.53 1.58 -1.65; Mo -1.64 -1.55 -1.59; Mo -1.64 1.59 -1.59; Mo -0.17 -2.97 -0.17; Mo 3.00 0.10 -0.13; Mo 0.06 3.03 -0.13; Mo -0.05 0.01 -3.16; Mo -3.18 0.04 -0.21"}, "other site 1": {"energy_over_the_lowest_site_eV": 0.01, "place": "0.2 Å from a fourfold hollow", "nearest_neighbours_A": "4 Mo at 2.58, 1 Mo at 2.93", "height_over_the_clean_slab's_outermost_atom_A": 1.46, "most_displaced_atom_of_the_slab": "Mo, by 0.29 Å", "adatom's_Bader_charge_e": 0.08, "adatom's_Hirshfeld_moment_muB": 0.0, "change_in_the_work_function_eV": -0.26, "atoms_around_the_adatom_A": "Ta 0.00 0.00 0.00; Mo -1.52 -1.52 -1.42; Mo 1.52 1.52 -1.42; Mo 1.52 -1.52 -1.42; Mo -1.52 1.52 -1.42; Mo 0.00 0.00 -2.93"}}, "clean_surface": {"work_function_eV": {"PBEsol": 4.1, "r²SCAN+rVV10": 4.1, "RPBE": 3.81}, "top_layer's_d_band_centre_from_the_Fermi_level_eV": {"PBEsol": {"Mo": -0.02}}, "largest_Hirshfeld_moment_of_an_atom_muB": {"PBEsol": 0.0, "r²SCAN+rVV10": 0.69, "RPBE": 0.0}}, "free_atom": {"moment_muB": {"PBEsol": 3.0, "r²SCAN+rVV10": 3.0, "RPBE": 3.0}}, "notes_on_the_results": {"doubts": ["The search in PBEsol ended with a site or path that DFT hadn't converged and that might change a barrier.", "The clean slab is magnetic in r²SCAN+rVV10 (up to 0.69 μB on an atom), but not in PBEsol and RPBE. That magnetism may be an error of the functional, which its values then carry."]}, "run_times": ["r²SCAN+rVV10 relaxation of a bulk metal in the DFT code (1 atoms): 9 s on 8 vCPUs (AMD EPYC).", "r²SCAN+rVV10 relaxation of a clean slab (96 atoms): 3,451 s on 16 vCPUs (AMD EPYC).", "PBEsol relaxation of a bulk metal in the DFT code (1 atoms): 7 s on 8 vCPUs (AMD EPYC).", "PBEsol relaxation of a clean slab, 2 runs (96 atoms): 278 to 531 s each on 16 vCPUs (AMD EPYC).", "search for sites and paths on the learned potential PET-MAD-S v1.6.0 (97 atoms): 576 s on 8 vCPUs (Intel Xeon).", "PBEsol single points that steer the search in the DFT code, 10 runs (97 atoms): 268 to 595 s each on 16 vCPUs (AMD EPYC, Intel Xeon).", "search for sites and paths on the learned potential PET-OMAD-S v1.0.0, corrected to the DFT points so far, 4 runs (97 atoms): 722 to 1,209 s each on 8 vCPUs (AMD EPYC).", "PBEsol points that settle a minimum, and its search for lower states, in the DFT code, 3 runs (97 atoms): 863 to 1,490 s each on 16 vCPUs (Intel Xeon).", "PBEsol points that settle a saddle, and its search for lower states, in the DFT code, 6 runs (97 atoms): 722 to 3,633 s each on 16 vCPUs (AMD EPYC, Intel Xeon).", "PBEsol single point of a clean slab, with the search for lower states, in the DFT code (96 atoms): 424 s on 16 vCPUs (AMD EPYC).", "PBEsol states of a free atom in the DFT code (1 atoms): 16 s on 8 vCPUs (AMD EPYC).", "PBEsol single points for the adatom's vibrations in the DFT code, 3 runs (97 atoms): 581 to 618 s each on 16 vCPUs (AMD EPYC 9755, Intel Xeon 6975P-C).", "r²SCAN+rVV10 single point of a clean slab, with the search for lower states, in the DFT code (96 atoms): 1,305 s on 16 vCPUs (AMD EPYC).", "r²SCAN+rVV10 states of a free atom in the DFT code (1 atoms): 49 s on 8 vCPUs (AMD EPYC).", "r²SCAN+rVV10 points that settle a minimum, and its search for lower states, in the DFT code, 2 runs (97 atoms): 1,371 to 1,523 s each on 32 vCPUs (AMD EPYC).", "r²SCAN+rVV10 points that settle a saddle, and its search for lower states, in the DFT code, 3 runs (97 atoms): 1,933 to 5,849 s each on 32 vCPUs (AMD EPYC).", "RPBE relaxation of a bulk metal in the DFT code (1 atoms): 7 s on 8 vCPUs (AMD EPYC).", "RPBE relaxation of a clean slab, 2 runs (96 atoms): 254 to 824 s each on 16 vCPUs (AMD EPYC).", "RPBE single point of a clean slab, with the search for lower states, in the DFT code (96 atoms): 613 s on 16 vCPUs (AMD EPYC).", "RPBE states of a free atom in the DFT code (1 atoms): 17 s on 8 vCPUs (AMD EPYC).", "RPBE points that settle a minimum, and its search for lower states, in the DFT code, 2 runs (97 atoms): 1,420 to 2,957 s each on 16 vCPUs (AMD EPYC, Intel Xeon).", "RPBE points that settle a saddle, and its search for lower states, in the DFT code, 3 runs (97 atoms): 1,355 to 3,173 s each on 16 vCPUs (AMD EPYC, Intel Xeon)."]}